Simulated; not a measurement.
{"formula": "CuScHfS4", "space_group": "Imma", "property": "point defect", "of": {"defect": "V on Hf's site"}, "method": {"name": "HSE06 supercell at one k-point, with the atoms held where r²SCAN left them after a search in PBEsol, and corrected for its size", "program": "VASP 6.6.1, with our DFT code for the band gap and the permittivities, our DFT code for the step to the valence-band top, and pydefect 0.10.1 for the correction", "known_error": "Twelve levels of V to Ni in five semiconductors, none an oxide or halide, lay 0.2 eV too near the valence band on average and up to 0.75. Any check of this hybrid's levels against measurement, here or in the notes, used r²SCAN's step from the supercell's highest filled level to the valence-band top. None was repeated with the hybrid's own step, which is used here. That step is calculated in our DFT code, and is taken to be the same in VASP."}, "notes": ["Charges from +1 to −3 were calculated, in a supercell of 56 atoms whose images lie 10.4 Å apart. There, at one mean-value k-point, away from Γ, VASP relaxed 27 defect structures with PBEsol, and then, with r²SCAN, the best at each charge that the defect held. A relaxation stops, often at its first step in the second functional, once it is predicted to gain under 4 meV more in the first or 8 meV in the second, and that gain is counted. One that runs out of steps may have up to 50 meV left. The size correction (after Kumagai and Oba) uses a static permittivity of 18 to 27 by axis, from our DFT code's perturbation theory with r²SCAN. That functional gives this crystal a direct gap of only 0.18 eV, so the permittivity is a rough one, from a coarse k-mesh that avoids the points of high symmetry.", "Where V has a partly filled d or f shell, its levels are less sure, since its structures and spins come from semilocal functionals, and a hybrid too can misplace such a shell.", "Only the nearest neighbours are listed, so longer bonds may be left out.", "The remaining notes are on the crystal's structure and ground state.", "r²SCAN puts Cu's and Ag's filled d levels too high, so such a compound's gap is typically 0.6 to 1.1 eV too narrow, and can close."], "caution": "Some of these results are doubtful; see the notes after them.", "structure": {"cell": {"a": 7.343, "b": 7.343, "c": 10.401}, "sites": [["Cu", "4e", 0, 0.25, 0.6202], ["Sc", "4a", 0, 0, 0], ["Hf", "4c", 0.25, 0.25, 0.25], ["S", "8h", 0, 0.0076, 0.2493], ["S", "8i", 0.2442, 0.25, 0.0066]], "relaxed_in": "r²SCAN", "starting_structure": "a calculated one from the Alexandria database"}, "values": {"host_band_gap_eV": 0.9, "stable_charges": [0, -1], "further_charges_may_be_stable": true, "transition_levels": [{"charges": "0/-1", "above_valence_band_eV": null, "below_conduction_band_eV": null}]}, "ground_state": {"method": "r²SCAN", "program": "our DFT code", "energy_above_hull_meV_per_atom": 0, "magnetic_order": "none"}, "notes_on_the_results": {"notes": ["VASP then ran HSE06 on five of the defect's structures and on the perfect cell, with the atoms held. Those are the states that were stable in r²SCAN or might become so, with any other spin that lay lowest in PBEsol but that neither of the two could hold, and the hybrid hasn't tested any other charge. The valence-band top is the perfect cell's highest level, moved by HSE06's own step from its k-point to the true top, and the gap of 0.9 eV is HSE06's by our DFT code. These values leave out spin–orbit coupling, which hardly changes the ground state's gap. The step from the perfect cell's highest filled level to the valence-band top is 0.24 eV, by two HSE06 runs in our DFT code on r²SCAN's structures: the perfect supercell at its one k-point, and the crystal's own cell on a k-mesh. Having only one k-point shifts that level, usually downwards through the exact exchange, and counting the step from it cancels that error.", "As the Fermi level rises through the gap, the defect's charge goes from 0 to −1. (0/−1) isn't settled: at a charge of 0, a further hole may well be held like the one before it, but this method can't show by how much. It isn't known whether the defect can turn positive.", "At a charge of −1, with two unpaired electrons and 93% of the atoms' spin on one V, it has 6 S at 2.46 to 2.52 Å, where Hf had 6 S at 2.53 to 2.56 Å.", "In HSE06 some of the charge is in a band at a charge of −3, so that state is left out.", "These further numbers aren't settled. By HSE06's own states, at +1, 0, −1, −2 and −3, (0/−1) lies 0.02 eV inside the valence band.", "At least one of VASP's SCFs in the hybrid diverged. Our script discards such an SCF and tries again, with gentler mixing or else by direct minimisation (ALGO = All), which the inputs here may not show. A retry can fail too, or end in an electronic state that isn't the lowest."]}, "run_times": {"this_property": ["Our DFT code, r²SCAN single point (14 atoms, 3×3×3 k-mesh): 8 s on 4 vCPUs (Intel Xeon).", "Our DFT code, HSE06 single point, 2 runs (14 atoms, 4×4×4 k-mesh): 56 to 70 s each on 16 vCPUs (Intel Xeon).", "Our DFT code, HSE06 single point with band energies (14 atoms, 4×4×4 k-mesh, bands at 4 k-points): 2.4 min on 16 vCPUs (Intel Xeon).", "Our DFT code, r²SCAN single point with band energies (14 atoms, 4×4×4 k-mesh, bands at 4 k-points): 14 s on 4 vCPUs (Intel Xeon).", "Our DFT code, r²SCAN DFPT permittivity and Born charges with their ground state (14 atoms, 3×3×3 k-mesh): 2.5 min on 16 vCPUs (Intel Xeon).", "Our DFT code, r²SCAN DFPT Γ-point phonons with their ground state (14 atoms, 3×3×3 k-mesh): 11 min on 16 vCPUs (Intel Xeon).", "pydefect, finite-size charge corrections, 32 runs: 1 to 3 s each on 4 vCPUs, summing to 68 s.", "Our DFT code, HSE06 single point of the perfect supercell for the step to the valence-band top (56 atoms, 1 k-point): 36 s on 16 vCPUs (Intel Xeon).", "Our DFT code, HSE06 single point with band edges for the step to the valence-band top (14 atoms, 125 k-points): 53 s on 16 vCPUs (Intel Xeon).", "Its runs, timed or not, include those on the perfect crystal, and the semilocal search for the defect's structures."]}}